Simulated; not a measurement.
{"formula": "GdRh", "space_group": "Pm-3m", "property": "a structure, formation energy and energy above competing phases from up to four learned potentials", "method": {"name": "a look by learned potentials, starting from the crystal as relaxed in r²SCAN", "program": "UPET 0.3.1; MACE 0.3.16; ASE 3.30", "run_in": "the learned potential PET-OMATPES", "as_run": ["Learned potentials relaxed the crystal again, with its symmetry kept, so the structure and all values here come from their relaxations and not from DFT's. They give no moments and no gap. This is PET-OMATPES's structure."], "in_general": "Up to four learned potentials, and not DFT, relax the crystal, its elements and its likeliest competing phases: PET-MAD 1.6 and PET-OMATPES, which learned r²SCAN, and PET-OMat and MACE-MPA-0, which learned PBE. The first that suits it gives the values. None has dispersion or tells magnetic orders apart. For nine in ten dense, nonmagnetic crystals, volume was within 1% of r²SCAN's, and energy above competing phases within 25 meV per atom. ASE relaxes each structure, and our own scripts compare their energies. A gas is taken as a solid, with a fixed correction to r²SCAN's gas in the potentials that learned that functional."}, "notes": ["potential | learned from | space group | volume (Å³ per atom) | formation energy (eV per atom) | height above the lowest mixture (meV per atom) | height above the formula's lowest other listed structure (meV per atom)", "PET-MAD is left out, since it didn't learn Gd soundly.", "Fixed settings of the potentials' relaxations of a crystal and its competing phases, unless a run says otherwise: BFGS moves the atoms and the cell together, in steps of up to 0.15 Å, until the forces are under 0.003 eV/Å or ten energies in a row lie within 0.04 meV per atom. It stops after 300 steps, or fewer in a cell of over 20 atoms, and has then settled only if its energy moved by under 2 meV per atom in the last fifth of those steps."], "values": {"volume_in_a_learned_potential_at_its_own_relaxed_structure_in_Å³_per_atom": 20.48, "formation_energy_in_a_learned_potential_at_its_own_relaxed_structures_in_eV_per_atom": -0.811, "energy_above_competing_phases_in_a_learned_potential_at_its_own_relaxed_structures_in_meV_per_atom": -61}, "structure": {"cell": {"a": 3.447}, "sites": [["Gd", "1a", 0, 0, 0], ["Rh", "1b", 0.5, 0.5, 0.5]], "relaxed_in": "r²SCAN", "starting_structure": "a measured one from the Crystallography Open Database"}, "notes_on_the_results": {"notes": ["Learned potentials relaxed the crystal again, with its symmetry kept, so the structure and all values here come from their relaxations and not from DFT's. They give no moments and no gap. This is PET-OMATPES's structure.", "Relaxed GdRh: space group Pm-3m, 2 atoms in the primitive cell, 20.48 Å³ per atom, 10.55 g/cm³", "{\"group\": \"Pm-3m\", \"cell\": {\"a\": 3.447}, \"sites\": [[\"Gd\", \"1a\", 0, 0, 0], [\"Rh\", \"1b\", 0.5, 0.5, 0.5]]}", "Neighbours: Gd has 8 Rh at 2.99 Å and 6 Gd at 3.45 Å. Rh has 8 Gd at 2.99 Å and 6 Rh at 3.45 Å.", "PET-OMATPES | r²SCAN | Pm-3m | 20.48 | −0.811 | −61 | −45", "PET-OMat | PBE | Pm-3m | 20.83 | −0.773 | −53 | −42", "MACE-MPA-0 | PBE | Pm-3m | 20.67 | −0.800 | −52 | −27", "Each potential's energies are on its own scale. It relaxed the elements too, and the listed phases that were likeliest to compete: 4 compounds of other formulas and one other structure of this formula. In PET-OMATPES the energy above these competing phases is −61 meV per atom, which is the height above the mixture.", "In each potential, the lowest mixture is 75% Gd₅Rh₄ (structure by analogy, space group Pnma) and 25% GdRh₂ (from the Materials Project, space group Fd-3m), by atoms. In each potential, the formula's lowest other listed structure is GdRh (structure by analogy, space group Cmcm).", "Relaxing the crystal took 2 steps in PET-OMATPES (from PET-OMat's result), 2 steps in PET-OMat and 2 steps in MACE-MPA-0."]}, "run_times": {"this_calculation": ["The learned potentials MACE-MPA-0, PET-OMat and PET-OMATPES, relaxation in each, 9 runs: from 16 s (2 atoms) to 44 s (36 atoms) on 4 vCPUs (AMD EPYC), summing to 3.7 min.", "The learned potentials MACE-MPA-0, PET-MAD, PET-OMat and PET-OMATPES, relaxation in each (1 atom): 22 s on 4 vCPUs (AMD EPYC).", "Together these used 16 vCPU-minutes."]}}